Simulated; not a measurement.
{"formula": "Ba3Ho4O9", "space_group": "R32", "property": "effective masses", "method": {"name": "r²SCAN without spin–orbit coupling or phonons, as the bare bands' conductivity masses, averaged over each edge's carriers at 300 K", "program": "Our DFT code and BoltzTraP2 26.3.1"}, "notes": ["A carrier's mass is the harmonic mean over directions.", "The distance to the next band is the least at one k-point, among the states within 0.1 eV of the edge.", "Real 4f levels, which are left out, can lie within the gap, and then take the place of a band edge.", "The remaining notes are on the crystal's structure and ground state.", "Ho is calculated as trivalent, with its 4f electrons held in the core, so their moment and levels are left out. Its PAW file is pslibrary's, regenerated with an added f projector that was set by agreement with VASP.", "The gap in r²SCAN is usually too narrow, but the 4f levels that are left out, above all Pr's and Tb's, can really lie inside a wide gap, and make the real one narrower still."], "caution": "Some of these results are doubtful; see the notes after them.", "values": {"electron_mass_mₑ": 0.87, "electron_masses_by_direction_mₑ": {"in the ab plane": 1.1, "along c": 0.59}, "electron_density_of_states_mass_mₑ": 0.81, "effective_density_of_conduction_states_at_300_K_per_cm3": 1.8e+19, "conduction_bottom_at": "Γ", "distance_to_the_next_conduction_band_eV": 0.95, "hole_mass_mₑ": 3.2, "hole_masses_by_direction_mₑ": {"in the ab plane": 5.0, "along c": 1.9}, "hole_density_of_states_mass_mₑ": 3.5, "effective_density_of_valence_states_at_300_K_per_cm3": 1.6e+20, "valence_top_at": "Γ", "distance_to_the_next_valence_band_eV": 0.03}, "structure": {"cell": {"a": 6.066, "c": 25.263}, "sites": [["Ba", "3a", 0, 0, 0], ["Ba", "6c", 0, 0, 0.4174], ["Ho", "6c", 0, 0, 0.1568], ["Ho", "6c", 0, 0, 0.2819], ["O", "9d", 0.4393, 0, 0], ["O", "18f", 0.0135, 0.5643, 0.4438]], "relaxed_in": "r²SCAN", "starting_structure": "a calculated one from the Materials Project"}, "ground_state": {"method": "r²SCAN", "program": "our DFT code", "energy_above_hull_meV_per_atom": 24, "magnetic_order_without_4f_moments": "none"}, "notes_on_the_results": {"notes": ["The remaining notes are on the crystal's structure and ground state.", "The crystal's relaxation began in space group R3 with 16 atoms in the primitive cell, and ended within 0.03 Å of the higher symmetry of space group R32.", "The crystal lies 24 meV per atom above another structure of this formula, one from our own calculations in space group R-3c."], "on_the_method": {"known_error": "We have no test on bands as narrow as its holes', whose masses depend strongly on the functional, and whose real carriers often hop as small polarons."}}, "run_times": {"this_property": ["Our DFT code, r²SCAN single point with band energies, 2 runs (16 atoms, 49 k-points): 24 s (bands at 35 k-points) and 34 s (bands at 25 k-points) on 4 vCPUs (AMD EPYC).", "Our DFT code, r²SCAN single point with band energies, 4 runs (16 atoms, 49 k-points): from 35 s (bands at 263 k-points) to 51 s (bands at 320 k-points) on 16 vCPUs (AMD EPYC), summing to 2.9 min.", "BoltzTraP2, band interpolation and Boltzmann transport (16 atoms, 10 bands, 563 irreducible k-points): 31 s on 4 vCPUs (AMD EPYC).", "Together these used 52 vCPU-minutes."]}}